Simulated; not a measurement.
{"formula": "Ag2Be2F7", "space_group": "C2/m", "property": "refractive index and optical absorption", "method": {"name": "r²SCAN by independent particles, moved to HSE06's gap, without excitons, local fields, phonons or spin–orbit coupling", "program": "dft", "known_error": "We have no test on magnets, and in our tests on 54 other crystals with direct gaps over 1.2 eV, it missed the refractive index measured below the gap by 3% on average."}, "notes": ["The onsets share the error of HSE06's gap. We have no test on such magnets, and in our tests on 44 magnetic insulators of 3d metals HSE06 missed the measured gap by 0.7 eV on average.", "The remaining notes are on the crystal's structure and ground state.", "r²SCAN can choose the wrong magnetic order, or give one to a crystal that really has none."], "caution": "Some of these results are doubtful; see the notes after them.", "structure": {"cell": {"a": 7.134, "b": 9.136, "c": 4.452, "beta": 104.9}, "sites": [["Ag", "4g", 0, 0.3008, 0], ["Be", "4i", 0.2007, 0, 0.4195], ["F", "2c", 0, 0, 0.5], ["F", "4i", 0.3636, 0, 0.731], ["F", "8j", 0.2206, 0.1399, 0.238]], "relaxed_in": "r²SCAN", "starting_structure": "a calculated one from the Alexandria database"}, "values": {"refractive_index_at_long_wavelengths": 2.41, "electronic_permittivity": 6.95, "refractive_index_at_589_nm": 1.13, "refractive_index_at_589_nm_by_polarisation": {"along b": 0.32, "at 33° from a": 1.46, "at 48° from c": 1.6}, "birefringence_at_long_wavelengths": 2.366, "birefringence_at_589_nm": 1.282, "abbe_number": null, "onset_of_direct_absorption_at_1_per_μm_eV": 0.74, "onset_above_band_gap_eV": 0.01, "onset_of_direct_absorption_at_10_per_μm_eV": 0.74, "direct_absorption_at_589_nm_per_μm": 3.3, "efficiency_of_an_ideal_solar_cell_0.5_μm_thick_by_direct_absorption_percent": 20.1}, "ground_state": {"method": "r²SCAN", "program": "dft", "energy_above_hull_meV_per_atom": 13, "magnetic_order": "antiferromagnetic"}, "notes_on_the_results": {"notes": ["Every transition is moved up by 0.40 eV, which makes the least direct gap 0.74 eV, as in HSE06. That is also its band gap, to within 0.02 eV.", "The transition across r²SCAN's least direct gap is weak: its Kane energy 2|p|²/m is 0.11 eV, as a mean over polarisations. No transition at that point up to 3.0 eV higher has a mean Kane energy of 1 eV. But absorption is strong just above that gap, so the transition across the least direct gap doesn't describe the edge.", "Some polarisation reaches 1 per μm at 0.74 eV, and at 1.18 eV all of them do, a spread of 0.44 eV. The first polarisation lies along b and the last at 15° from a, 90° apart. In between, the strongest absorption falls back to 0.00 per μm, at 1.08 eV.", "Up to 8 eV, the mean ε₂, smoothed by 0.1 eV, has peaks of 18 at 0.8 eV, 1.8 at 1.2 eV, 0.68 at 3.9 eV and 1.2 at 4.5 eV.", "Light of 589 nm lies above the direct gap, so the index there is the real part of a complex one, which we haven't tested and which can change fast with the wavelength. The mean index rises by 0.1693 from 656 to 486 nm, for an Abbe number of 0.8, which doesn't count, since the crystal absorbs at or near those wavelengths.", "The mean indices, the absorption, its onsets and the efficiency are from n and k averaged over the three principal polarisations, whose permittivities are the eigenvalues of the complex tensor. The electronic permittivity is the mean of those eigenvalues in the static limit, and so needn't be the mean index squared. At 589 nm the three polarisations have indices of 0.32, 1.48 and 1.58, and coefficients 4πk/λ of 7.2, 1.1 and 1.6 per μm. The principal polarisations aren't all linear here, so their indices differ from those of linear ones, which give the birefringence. The onsets that are given for single polarisations are for linear ones, which needn't be these. Where the polarisations differ much, a real film or powder can be far from their mean, depending on its grains' size and orientation. Strong transitions at lower photon energies push at least one polarisation's ε₁ near or below zero there. Local fields and those transitions' lifetimes would move and weaken that resonance, so the values at this wavelength are only rough.", "Sunlight (AM1.5G) offers 59.0 mA/cm² above the band gap of 0.73 eV, of which a film 500 nm thick on a mirror, with no reflection at its front, absorbs 48.9. With only the radiative loss of a perfect absorber with that gap, a film's efficiency would be 20.1%. That is as uncertain as the absorption near the edge.", "At photon energies where a polarisation has a negative ε₁ and an ε₂ under 0.05, it reflects light and hardly absorbs it, so its k counts as zero in the absorption, the onsets and the efficiency. That holds for a uniform film, and for these smeared lines, which have no far tails. Lines with tails could absorb much of that light, and so could a film of very fine grains, unless all three ε₁ are negative. Counting that k would raise the efficiency from 20.1 to 21.9%. Part of the solar current comes from photon energies at which a polarisation has a negative ε₁, and a flat face would reflect over 90% of its light. Leaving those k out would lower the efficiency from 20.1 to 16.5%.", "The shift exceeds the gap that it corrects, so the strength of the absorption near the edge is uncertain. Where that absorption is strong, the index is uncertain too, even at long wavelengths. In a magnet one shift for all transitions is crude, and those within an ion's own shell, which colour many such crystals, are missing.", "The remaining notes are on the crystal's structure and ground state.", "Without a U, the gap in r²SCAN of a compound with moments on an open d shell can be several times too narrow."]}, "run_times": {"this_property": ["HSE06 single point with band energies, 2 runs (22 atoms, 30 k-points, bands at 6 k-points, spin-polarised): 58 to 69 s each on 16 vCPUs (Intel Xeon).", "PBEsol+U single point, 2 runs (22 atoms, 12 k-points, spin-polarised): 12 to 15 s each on 4 vCPUs (Intel Xeon).", "PBEsol+U search for the lowest filling of the orbitals (22 atoms, 12 k-points, spin-polarised, light settings): 21 s on 4 vCPUs (Intel Xeon).", "r²SCAN single point with independent-particle optics (22 atoms, 144 k-points, 154 bands, k·p interpolation between the k-points, spin-polarised): 68 s on 16 vCPUs (Intel Xeon).", "r²SCAN single point with independent-particle optics (22 atoms, 144 k-points, 1 k-point for the optics, 26 empty bands, spin-polarised): 39 s on 16 vCPUs (Intel Xeon).", "Together these used 66 vCPU-minutes."]}}